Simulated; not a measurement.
{"formula": "Tl2Ce2MnSe6", "space_group": "C2/m", "property": "band gap", "method": {"name": "HSE06, without phonons or spin–orbit coupling, but for the values that name the coupling", "program": "dft", "known_error": "In our tests on 44 magnetic insulators of 3d metals, HSE06 missed the measured gap, mostly an edge of absorption, by 0.7 eV on average, and was usually too wide."}, "notes": ["The least direct gap is taken within one spin.", "HSE06's band edges were sought on its k-mesh, at points where the ground state's bands lie at or near their edges, and where its own levels pointed to a narrower gap. So a place that symmetry doesn't fix is usually taken from those bands, and is only rough.", "HSE06 can hold up moments and open a false gap in a compound that is really a metal, as many with one d electron or a mixed valence are.", "That is with the moments along c, and is only an estimate, since a magnet's band edges may be other states in the two methods.", "Coordinates of k are in the reciprocal axes of the conventional cell.", "The remaining notes are on the crystal's structure and ground state.", "r²SCAN leaves the 4f electron of trivalent Ce at the Fermi level, which can make an insulator a metal. A partly filled 4f shell has several states in r²SCAN, and a calculation can end in one that is up to 0.1 eV per atom above the lowest.", "r²SCAN+rVV10 can choose the wrong magnetic order, or give one to a crystal that really has none."], "caution": "The crystal's structure or ground state is in some doubt; see the notes after the results.", "values": {"band_gap_eV": 1.14, "gap_type": "indirect", "valence_top_at": "zone-boundary point k = (0.5, 0.5, 0)", "conduction_bottom_at": "Γ", "least_direct_gap_eV": 1.21, "least_direct_gap_at": "near k = (0.17, 0, 0.31)", "band_gap_with_spin_orbit_eV": 1.1}, "structure": {"cell": {"a": 7.083, "b": 12.211, "c": 7.988, "beta": 107.31}, "sites": [["Tl", "4g", 0, 0.1689, 0], ["Ce", "4h", 0, 0.3334, 0.5], ["Mn", "2c", 0, 0, 0.5], ["Se", "4i", 0.2495, 0, 0.3001], ["Se", "8j", 0.2316, 0.162, 0.7043]], "relaxed_in": "r²SCAN+rVV10", "starting_structure": "a calculated one from the Alexandria database"}, "ground_state": {"method": "r²SCAN+rVV10", "program": "dft", "energy_above_hull_meV_per_atom": 83, "band_gap_eV": 0.52, "band_gap_with_spin_orbit_eV": 0.48, "magnetic_order": "ferromagnetic"}, "notes_on_the_results": {"notes": ["Both edges belong to the majority spin.", "The gap with spin–orbit coupling is HSE06's, less the 0.04 eV that the coupling takes from the gap in r²SCAN+rVV10 on this structure.", "The coupling changes the ground state's gap by at most a third, and on average narrows its direct gaps by under a third of the least one, so the bands are taken not to be inverted by it.", "The remaining notes are on the crystal's structure and ground state.", "Its Ce comes out tetravalent, with no moment, which is doubtful in a compound without N, O, F or Cl: in our tests Ce was trivalent in all 30 such compounds that had a gap and a measured structure, though most of their formulas ask for that. So the real crystal, if it exists, may have moments on Ce, and then a narrower gap or none, whatever the method's usual error."]}, "run_times": {"this_property": ["HSE06 single point with band energies (11 atoms, 3×3×3 k-mesh, bands at 9 k-points, spin-polarised): 12 min on 16 vCPUs (Intel Xeon)."]}}